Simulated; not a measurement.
{"formula": "Li8Sb2Te", "space_group": "Immm", "property": "relaxed structure and formation energy", "method": {"name": "r²SCAN", "program": "dft", "known_error": "On compounds other than oxides and halides in our tests, it missed measured formation enthalpies by 0.06 eV per atom and volumes by 1.6% on average. Its competing phases and elements may have used any of our builds. Put on one zero, their energies agreed within 0.13 meV per atom in nine of ten, but about one magnetic run in fifty ended in another state."}, "notes": ["A learned potential took the relaxation's first steps, and DFT finished it. No distortion of lower symmetry was looked for, except any that an order of spins or orbitals brings, so the crystal may be unstable against one.", "The values with spin–orbit coupling rest on a further run, with no atom moved. All the others leave it out.", "The hull is built from a list of measured and predicted phases of these elements, in the same method. Most of those were relaxed by a learned potential and then loosely by DFT, which in a few left the potential's cell as it was.", "A label such as Li1 counts that element's sites, in the structure's order.", "The formation energy is relative to bcc Li, rhombohedral Sb and trigonal Te.", "Our list of phases has no other structure of this formula, so none was compared.", "The gap in r²SCAN is typically 20 to 30% too narrow, by our tests.", "With spin–orbit coupling a gap in r²SCAN is usually too narrow, so it needn't be nearer the real one than the gap without."], "structure": {"cell": {"a": 4.646, "b": 6.481, "c": 14.038}, "sites": [["Li", "4g", 0, 0.2785, 0], ["Li", "4i", 0, 0, 0.1846], ["Li", "8l", 0, 0.236, 0.3435], ["Sb", "4j", 0.5, 0, 0.324], ["Te", "2b", 0, 0.5, 0.5]], "relaxed_in": "r²SCAN", "before_relaxation": {"source": "a calculated one from the Alexandria database", "space_group": "Immm", "cell": {"a": 4.657, "b": 6.497, "c": 14.041}, "sites": [["Li", "4g", 0, 0.2779, 0], ["Li", "4i", 0, 0, 0.182], ["Li", "8l", 0, 0.2359, 0.3429], ["Sb", "4j", 0.5, 0, 0.3237], ["Te", "2b", 0, 0.5, 0.5]]}}, "values": {"formation_energy_eV_per_atom": -0.843, "energy_above_hull_meV_per_atom": 23, "cohesive_energy_eV_per_atom": 2.66, "band_gap_eV": 1.31, "gap_is_direct": true, "least_direct_gap_eV": 1.31, "density_g_per_cm3": 3.35, "volume_Å3_per_atom": 19.21, "magnetic_order": "none", "formation_energy_with_spin_orbit_eV_per_atom": -0.841, "band_gap_with_spin_orbit_eV": 1.18, "least_direct_gap_with_spin_orbit_eV": 1.28, "dimensions_of_bonding": 3, "is_polar": false, "nearest_neighbours_Å": {"Li–Li": 2.7, "Li–Sb": 2.79, "Li–Te": 2.79}, "neighbours": {"Li1": "2 Sb at 2.86 Å, 7 Li (1 at 2.87, 2 at 3.16 and 4 at 3.20 Å) and 2 Te at 2.94 Å", "Li2": "8 Li (2 at 2.70, 4 at 2.91 and 2 at 3.16 Å) and 4 Sb (2 at 3.04 and 2 at 3.24 Å)", "Li3": "6 Li at 2.70 to 3.20 Å, 1 Te at 2.79 Å and 3 Sb (2 at 2.79 and 1 at 2.91 Å)", "Sb": "12 Li at 2.79 to 3.24 Å [distorted anticuboctahedron]", "Te": "8 Li (4 at 2.79 and 4 at 2.94 Å) [TeLi₈ cube]"}, "lowest_mixture_of_other_formulas": [{"formula": "Li3Sb", "space_group": "P6_3/mmc", "share_of_atoms": 0.727, "formation_energy_eV_per_atom": -0.742, "structure_is_from": "the Materials Project"}, {"formula": "Li2Te", "space_group": "Fm-3m", "share_of_atoms": 0.273, "formation_energy_eV_per_atom": -1.196, "structure_is_from": "the Materials Project"}], "energy_above_that_mixture_meV_per_atom": 23}, "notes_on_the_results": {"notes": ["The relaxed crystal is itself among the listed phases, one from Alexandria.", "No moments survive from a start with parallel spins.", "The band gap is direct, at the zone-boundary point k = (0, 0, 1). Here k is in the reciprocal axes of the conventional cell."]}, "run_times": {"relaxation_and_ground_state": ["The learned potential PET-MAD, first guess at the structure, which DFT may not use (11 atoms): 15 s on 4 vCPUs (Intel Xeon).", "r²SCAN single point, 3 runs (11 atoms): from 4 s (24 k-points) to 10 s (200 k-points) on 4 vCPUs, summing to 24 s.", "r²SCAN relaxation (11 atoms, 48 k-points, 5 steps): 11 s on 4 vCPUs (Intel Xeon).", "r²SCAN single point with band energies, 2 runs (11 atoms, 48 k-points): 7 s (bands at 24 k-points) and 10 s (bands at 78 k-points) on 4 vCPUs (AMD EPYC).", "r²SCAN+SOC single point with band energies (11 atoms, 24 k-points, bands at 9 k-points): 10 s on 4 vCPUs (AMD EPYC).", "r²SCAN+SOC single point with band energies (11 atoms, 24 k-points, with a search for the band edges over many further k-points): 7 s on 16 vCPUs (AMD EPYC).", "Together these used 7.0 vCPU-minutes."]}}